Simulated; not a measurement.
{"formula": "NaCo2FeF8", "space_group": "Cmmm", "property": "relaxed structure and formation energy", "method": {"name": "r²SCAN+U (U = 2.3 eV on Co and 2.5 eV on Fe)", "program": "dft", "known_error": "On oxides and halides with a U in our tests, it missed measured formation enthalpies by 0.03 eV per atom and volumes by 1% on average. Its competing phases and elements may have used any of our builds. Put on one zero, their energies agreed within 0.13 meV per atom in nine of ten, but about one magnetic run in fifty ended in another state."}, "notes": ["A learned potential took the relaxation's first steps, and DFT finished it. No distortion of lower symmetry was looked for, except any that an order of spins or orbitals brings, so the crystal may be unstable against one.", "The hull is built from a list of measured and predicted phases of these elements, in the same method. Most of those were relaxed by a learned potential and then loosely by DFT, which in a few left the potential's cell as it was.", "The energies of the metals with a U, and of O₂, F₂ and Cl₂, each have a shift that is fitted to measured formation enthalpies.", "In our tests on fluorides of Cr and Co, the method favoured the metal's higher valence by about 0.2 eV per metal atom, which bears on the energy above the hull.", "A label such as F1 counts that element's sites, in the structure's order.", "The formation energy is relative to bcc Na, Co's fitted energy, Fe's fitted energy and F₂'s fitted energy.", "Our list of phases has no other structure of this formula, so none was compared.", "Its gap is called direct or indirect in the zone of the magnetic cell, which is twice as large as the crystal's primitive cell and folds its bands.", "In our tests on five chlorides and bromides, the gap in r²SCAN with a U was up to 1.5 eV too narrow. We have tested no fluoride, whose gap may be several eV too narrow.", "r²SCAN+U can choose the wrong magnetic order, or give one to a crystal that really has none."], "caution": "Some of these results are doubtful; see the notes after them.", "values": {"formation_energy_eV_per_atom": -2.559, "energy_above_hull_meV_per_atom": 18, "band_gap_eV": 2.01, "gap_is_direct": false, "least_direct_gap_eV": 2.07, "density_g_per_cm3": 3.99, "volume_Å3_per_atom": 12.08, "magnetic_order": "antiferromagnetic", "kind_of_order_is_decided_in_this_method": true, "net_moment_μB_per_formula_unit": 0.0, "dimensions_of_bonding": 3, "is_polar": false, "nearest_neighbours_Å": {"Fe–F": 1.93, "Co–F": 2.01, "Na–F": 2.14}, "neighbours": {"Na": "6 F (2 at 2.14 and 4 at 2.25 Å) [NaF₆ octahedron, angles 73 to 107°]", "Co": "6 F (2 at 2.01, 2 at 2.03 and 2 at 2.12 Å) [CoF₆ octahedron, angles 76 to 102°]", "Fe": "6 F (4 at 1.93 and 2 at 2.00 Å) [FeF₆ octahedron]", "F1": "2 Co at 2.01 Å and 1 Na at 2.14 Å", "F2": "1 Fe at 2.00 Å and 2 Co at 2.12 Å", "F3": "1 Fe at 1.93 Å, 1 Co at 2.03 Å and 1 Na at 2.25 Å"}, "shortest_distances_of_other_pairs_Å": {"Co–Co": 3.18, "Na–Fe": 3.2, "Na–Co": 3.71, "Co–Fe": 3.72}, "lowest_mixture_of_other_formulas": [{"formula": "CoF2", "space_group": "P4_2/mnm", "share_of_atoms": 0.5, "formation_energy_eV_per_atom": -2.363, "structure_is_from": "the Materials Project"}, {"formula": "NaFeF4", "space_group": "P2_1/c", "share_of_atoms": 0.5, "formation_energy_eV_per_atom": -2.79}], "energy_above_that_mixture_meV_per_atom": 18}, "structure": {"cell": {"a": 6.708, "b": 6.75, "c": 6.403}, "sites": [["Na", "2a", 0, 0, 0], ["Co", "4l", 0, 0.5, 0.2482], ["Fe", "2d", 0, 0, 0.5], ["F", "4i", 0, 0.3176, 0], ["F", "4j", 0, 0.2962, 0.5], ["F", "8o", 0.1987, 0, 0.2825]], "relaxed_in": "r²SCAN+U (U = 2.3 eV on Co and 2.5 eV on Fe)", "before_relaxation": {"source": "a calculated one from the Alexandria database", "space_group": "Cmmm", "cell": {"a": 6.801, "b": 6.862, "c": 6.479}, "sites": [["Na", "2a", 0, 0, 0], ["Co", "4l", 0, 0.5, 0.2474], ["Fe", "2d", 0, 0, 0.5], ["F", "4i", 0, 0.3186, 0], ["F", "4j", 0, 0.2957, 0.5], ["F", "8o", 0.1981, 0, 0.2829]]}}, "notes_on_the_results": {"notes": ["Through its 6 F, Na shares edges with 2 Fe, and corners with 8 Co. Through its 6 F, Co shares edges with 2 Co, and corners with 4 Na and 4 Fe. Through its 6 F, Fe shares edges with 2 Na, and corners with 8 Co.", "Occupations of the d shells' natural orbitals, out of 1 for each spin, with U = 2.3 eV on Co and 2.5 eV on Fe: Co, majority 1.00 × 3, 0.99 × 2 and minority 1.00 × 2, 0.09, 0.08, 0.03; Fe, majority 0.99 × 5 and minority 0.22, 0.19, 0.08 × 2, 0.07.", "The electrons with a U may settle in several states, and this is the lowest that a search found in this cell."]}, "run_times": {"relaxation_and_ground_state": ["The learned potential PET-OMat, first guess at the structure, which DFT may not use (12 atoms): 13 s on 4 vCPUs (AMD EPYC).", "r²SCAN+U single point, 21 runs: from 6 s (12 atoms, 72 k-points, spin-polarised, light settings) to 27 s (24 atoms, 32 k-points, spin-polarised, light settings) on 4 vCPUs, summing to 4.6 min.", "r²SCAN+U single point, 3 runs (24 atoms, spin-polarised): from 5 s (32 k-points, light settings) to 9 s (128 k-points) on 16 vCPUs (AMD EPYC), summing to 23 s.", "r²SCAN+U search for the lowest filling of the orbitals, 2 runs (spin-polarised, light settings): 27 s (24 atoms, 16 k-points) and 56 s (12 atoms, 3×3×3 k-mesh) on 4 vCPUs (Intel Xeon).", "r²SCAN+U relaxation, 3 runs (spin-polarised, 5 steps): from 7 s to 13 s (both of those: 12 atoms, 72 k-points) on 16 vCPUs, summing to 29 s.", "r²SCAN+U single point with band energies, 2 runs (24 atoms, 128 k-points, spin-polarised): 12 s (bands at 42 k-points) and 17 s (bands at 69 k-points) on 16 vCPUs (AMD EPYC).", "Together these used 46 vCPU-minutes."]}}